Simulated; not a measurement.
{"formula": "BaPuCl6", "space_group": "R-3", "property": "band gap", "method": {"name": "HSE06, without phonons or spin–orbit coupling", "program": "dft", "known_error": "We have no test on such magnets, and in our tests on four magnetic dioxides of actinides HSE06 missed the measured gap by 0.3 eV on average."}, "notes": ["The least direct gap is taken within one spin.", "Spin–orbit coupling, which is left out, splits a partly filled f shell, and may change this gap markedly.", "Coordinates of k are in the reciprocal axes of the conventional cell.", "The remaining notes are on the crystal's structure and ground state.", "A partly filled 5f shell has several states in r²SCAN, and a calculation can end in one that is up to 0.1 eV per atom above the lowest, with another gap and another ranking of the magnetic orders.", "r²SCAN puts the filled 5f levels of plutonium too high and the empty ones too low, so the real gap may be much wider than r²SCAN's, as it was by 1.5 to 2 eV in our tests of three dioxides.", "r²SCAN+rVV10 can choose the wrong magnetic order, or give one to a crystal that really has none."], "caution": "The crystal's structure or ground state is in some doubt; see the notes after the results.", "structure": {"cell": {"a": 6.695, "c": 19.609}, "sites": [["Ba", "3a", 0, 0, 0], ["Pu", "3b", 0, 0, 0.5], ["Cl", "18f", -0.0002, 0.3814, 0.0878]], "relaxed_in": "r²SCAN+rVV10", "starting_structure": "a calculated one from the Open Quantum Materials Database"}, "values": {"band_gap_eV": 2.82, "gap_type": "indirect", "valence_top_at": "Γ", "conduction_bottom_at": "zone-boundary point k = (0, 0, 1.5)", "least_direct_gap_eV": 2.93, "least_direct_gap_at": "Γ", "band_gap_with_spin_orbit_eV": null}, "ground_state": {"method": "r²SCAN+rVV10", "program": "dft", "energy_above_hull_meV_per_atom": 56, "band_gap_eV": 1.19, "band_gap_with_spin_orbit_eV": 1.28, "magnetic_order": "ferromagnetic", "kind_of_order_is_decided_in_this_method": false}, "notes_on_the_results": {"notes": ["Both edges belong to the majority spin.", "HSE06 with spin–orbit coupling isn't set up here for magnets. The change that the coupling makes in r²SCAN+rVV10 would leave a gap of 2.91 eV, but what it does to this partly filled shell there needn't hold in HSE06.", "The remaining notes are on the crystal's structure and ground state.", "The ground state's moments on plutonium are the spins alone, without the orbital moments that spin–orbit coupling brings. The real moments on plutonium, and their order, may be quite different, or they may vanish.", "The magnetic order is undecided, since the lowest states are too close to rank with confidence.", "The gap depends on the order: in r²SCAN+rVV10 and on the same k-points, another state, with opposed spins and no net moment, has a gap that is 0.10 eV wider."]}, "run_times": {"this_property": ["HSE06 single point with band energies, 2 runs (8 atoms, 3×3×3 k-mesh, bands at 3 k-points, spin-polarised): 2.4 to 3.0 min each on 16 vCPUs (Intel Xeon).", "PBEsol+U single point, 2 runs (8 atoms, 16 k-points, spin-polarised): 10 to 17 s each on 4 vCPUs (Intel Xeon).", "PBEsol+U search for the lowest filling of the orbitals (8 atoms, 16 k-points, spin-polarised, light settings): 2.8 min on 4 vCPUs (Intel Xeon).", "Together these used 1.7 vCPU-hours."]}}